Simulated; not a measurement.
{"material": "amorphous SiO₂/largely crystalline HfO₂ with an oxide layer of 50% Ba and 50% Po", "family": "dipole layers between amorphous silica and largely crystalline hafnia", "design": {"dopant": "Ba", "codopant": "Po", "share": 50}, "added_cations_1e14_per_cm2": {"Ba": 3.63, "Po": 3.63}, "method": "Learned potentials made this structure. NEP89 quenched the two films, and PET-MAD relaxed them, and then, with every mass set to 25 u, melted the middle of the stack at 5000 K, held it at 3200 K for 4.5 ps, cooled it to 1400 K in 9 ps and then to 100 K, and relaxed it. r²SCAN at 500 eV (PAW, Γ point, dipole correction) then relaxed it for up to 12 steps, towards 0.12 eV/Å. Atoms tagged 0 stayed where the potentials put them, and those tagged 2 moved as one body. The undoped stacks' and crystalline oxides' values were calculated beforehand in the DFT code, with the same PAW files. A threshold shift is the vacuum step of a blank, which is the same stack with a layer of HfO₂, less this stack's.", "check_against_measurements": "This method missed its check: for six elements, differences between mean shifts were 0.32 V off, where 0.25 was allowed and predicting no change gives 0.44. That supports a large change's direction, and not its size. The other quantities are unchecked. No measured shift was compared for Ba. No measured shift was compared for Po.", "limits": "There is no silicon channel, gate metal or fixed charge, and the layer was put at the interface by hand. The potentials have no explicit long-range electrostatics. PET-MAD's energies favour large dipoles more than r²SCAN's do, so it probably exaggerates differences between layers. The slab's free faces can set its gap. The melt's height is fixed by an assumed volume for each oxide, which the added thickness mostly repeats.", "note": "This is one small glass. Its step scatters from glass to glass by 0.6 to 1.2 V, depending on the layer, so only the mean of many is a prediction. A state's shares are as the DFT code divides it among the atoms, and another division would give other shares.", "zero_of_the_shifts": "The blank only adds HfO₂ to HfO₂, which should shift nothing, yet its vacuum step lies 0.26 ± 0.05 V from that of the stack with no layer, for an unknown cause. So the zero of these shifts is unsure by about that much, and those from the blank were mostly more negative than the measured ones.", "threshold_shift_of_all_cells_V": {"mean": -1.152, "standard_error": 0.073, "cells": 127, "mean_from_the_stack_with_no_layer": -0.888}, "r2SCAN": {"vacuum_step_hafnia_less_silica_eV": -0.79, "slab_gap_eV": 3.246, "highest_filled_state_shares": {"O": 0.95, "Si": 0.0, "Hf": 0.04, "Po": 0.0, "Ba": 0.0}, "lowest_empty_state_shares": {"O": 0.47, "Si": 0.04, "Hf": 0.0, "Po": 0.48, "Ba": 0.0}, "threshold_shift_V": -0.3, "largest_force_left_eV_per_angstrom": 0.218, "dopants": {"Ba": {"effective_coordination_number": 6.03, "oxygen_bond_angstrom": 2.716, "share_of_its_oxygens_on_Si": 0.25, "share_of_its_oxygens_on_Hf": 0.65}, "Po": {"effective_coordination_number": 3.84, "oxygen_bond_angstrom": 2.085, "share_of_its_oxygens_on_Si": 0.38, "share_of_its_oxygens_on_Hf": 0.5}}, "Si_O_Si_bridges": 42, "oxygens_on_one_Si": 13, "O_O_bonds": 0}, "structure_from_the_learned_potentials": {"cell_angstrom": [10.5, 10.5, 30.0], "elements": "O O O Si O O Si Si O O O O O O Si O O Si Si O O O Si O O Si Si Si Si O O O Si Si O O O O O O O O O Si O Si O O O O O O Si Si Si O Si O Si O Si O O Si O Si Si O O O O O O O Hf Hf O O O Hf O O O Hf O Hf Hf O O O O Hf O Hf O O Hf O Hf O Hf O O Hf O Hf O O O O O O Hf O O O O Hf Hf Hf O O O O O Hf O Hf O O O Hf Hf Hf O O Hf O Hf O O O O O Po O O Po O O O O Ba O O O O Ba Ba O Po Ba Po O", "tags": "01010100010011000111100111110000001010000111001100110011100000001111001121211112211112222111111121111222212212222111221122211112121121122122112111111111111111111111", "positions_angstrom": [[1.491, 1.993, 8.951], [2.644, 3.943, 10.673], [9.067, 2.102, 5.445], [4.223, 8.841, 12.142], [9.126, 8.83, 7.603], [3.13, 2.357, 12.726], [10.117, 4.784, 8.327], [3.852, 3.66, 6.614], [1.049, 8.034, 7.669], [5.92, 8.468, 9.428], [8.272, 7.332, 5.602], [5.706, 0.946, 8.172], [7.367, 2.396, 9.411], [0.267, 10.167, 9.143], [5.2, 6.271, 7.229], [8.322, 10.027, 5.407], [3.523, 3.583, 8.174], [0.537, 1.011, 9.984], [3.266, 3.951, 12.224], [9.419, 3.518, 12.273], [10.4, 8.602, 12.39], [2.605, 4.09, 5.702], [10.39, 8.672, 8.605], [3.662, 8.222, 10.709], [8.021, 7.991, 11.176], [8.795, 1.989, 12.07], [6.838, 8.932, 10.678], [9.195, 4.773, 11.27], [1.323, 4.971, 6.076], [8.034, 4.657, 5.799], [4.728, 7.453, 6.223], [4.507, 6.543, 8.676], [7.152, 0.854, 8.923], [3.943, 8.838, 6.519], [2.478, 4.848, 13.267], [4.949, 4.838, 6.524], [10.064, 4.613, 9.91], [9.481, 3.463, 7.623], [6.614, 1.457, 5.726], [8.233, 0.871, 7.704], [0.058, 4.29, 5.337], [7.417, 10.342, 10.127], [5.196, 9.244, 17.84], [4.355, 8.055, 9.263], [1.112, 4.947, 7.704], [1.286, 8.006, 6.057], [9.653, 1.508, 10.716], [3.758, 1.728, 10.243], [4.82, 10.1, 6.092], [6.773, 6.34, 7.49], [7.589, 4.941, 10.942], [10.199, 7.686, 9.854], [9.26, 3.594, 6.006], [5.319, 1.043, 6.582], [2.802, 2.862, 9.441], [0.29, 5.906, 18.9], [3.037, 1.146, 11.628], [9.29, 6.03, 7.687], [9.034, 8.709, 5.978], [0.013, 8.662, 5.329], [8.076, 6.075, 6.606], [2.578, 8.879, 5.668], [1.52, 6.485, 5.579], [8.101, 0.973, 6.081], [5.855, 9.093, 11.956], [1.441, 6.927, 19.677], [9.63, 7.691, 11.389], [7.009, 0.856, 16.42], [3.565, 8.89, 8.098], [4.25, 2.17, 6.186], [3.716, 10.38, 12.292], [10.274, 7.017, 15.71], [6.927, 5.476, 23.965], [2.466, 0.784, 20.554], [4.215, 5.713, 24.065], [0.957, 10.164, 18.312], [7.623, 4.188, 20.929], [9.513, 4.566, 17.246], [0.053, 7.36, 20.746], [4.332, 1.81, 24.104], [8.239, 0.361, 24.107], [5.027, 1.941, 18.11], [4.745, 4.259, 15.944], [9.015, 8.655, 20.056], [7.875, 1.606, 18.953], [6.997, 7.403, 23.278], [1.433, 3.669, 22.496], [5.294, 7.426, 24.498], [0.013, 3.593, 24.084], [0.375, 1.745, 18.326], [2.641, 6.06, 18.768], [3.75, 2.244, 19.709], [9.921, 8.558, 18.178], [9.318, 6.623, 17.378], [8.295, 1.396, 21.731], [10.061, 3.654, 19.88], [9.59, 9.184, 23.9], [2.468, 3.906, 20.767], [4.009, 5.408, 20.298], [9.662, 6.139, 11.978], [9.466, 1.737, 20.069], [8.056, 8.161, 24.671], [8.342, 6.286, 22.134], [9.206, 5.213, 23.658], [5.722, 2.06, 22.671], [3.798, 9.429, 20.038], [2.746, 2.22, 23.023], [4.926, 5.5, 22.25], [10.149, 10.333, 20.058], [2.361, 5.126, 23.502], [3.01, 0.102, 24.264], [8.514, 9.117, 22.189], [6.417, 3.982, 22.516], [1.916, 8.476, 19.26], [3.25, 9.383, 21.979], [3.035, 10.423, 18.206], [10.289, 6.873, 24.144], [4.205, 9.04, 23.734], [6.095, 7.398, 18.357], [6.348, 0.445, 18.397], [4.663, 3.76, 24.579], [5.523, 0.121, 24.224], [8.05, 3.4, 23.563], [7.125, 2.28, 11.995], [2.363, 6.58, 21.053], [9.169, 5.414, 20.492], [5.18, 0.406, 20.191], [9.417, 1.905, 23.441], [4.966, 3.564, 20.561], [0.238, 0.455, 24.052], [3.969, 7.965, 13.412], [3.593, 5.387, 17.034], [6.859, 0.22, 22.599], [0.704, 3.813, 18.174], [7.321, 8.979, 14.742], [2.908, 7.453, 23.96], [1.719, 0.324, 22.531], [8.152, 6.75, 19.368], [1.325, 6.931, 22.753], [5.83, 8.874, 22.331], [0.318, 1.929, 21.911], [0.05, 5.165, 22.084], [0.867, 8.9, 22.867], [5.196, 5.452, 18.594], [3.548, 9.035, 16.479], [1.52, 0.778, 11.262], [4.842, 4.365, 12.29], [1.064, 5.618, 14.714], [1.606, 4.322, 16.268], [4.727, 7.106, 16.737], [7.397, 6.626, 16.927], [4.525, 10.392, 15.29], [6.911, 3.764, 17.561], [2.786, 3.376, 18.224], [2.6, 6.57, 15.573], [7.255, 9.164, 19.219], [8.817, 1.015, 13.338], [5.597, 6.317, 14.202], [3.283, 2.126, 15.895], [4.732, 7.583, 19.971], [6.579, 0.258, 14.527], [9.994, 9.511, 14.576], [6.178, 3.497, 10.657], [1.3, 10.042, 16.38]]}, "structure_after_r2SCAN": {"cell_angstrom": [10.5, 10.5, 30.0], "elements": "O O O Si O O Si Si O O O O O O Si O O Si Si O O O Si O O Si Si Si Si O O O Si Si O O O O O O O O O Si O Si O O O O O O Si Si Si O Si O Si O Si O O Si O Si Si O O O O O O O Hf Hf O O O Hf O O O Hf O Hf Hf O O O O Hf O Hf O O Hf O Hf O Hf O O Hf O Hf O O O O O O Hf O O O O Hf Hf Hf O O O O O Hf O Hf O O O Hf Hf Hf O O Hf O Hf O O O O O Po O O Po O O O O Ba O O O O Ba Ba O Po Ba Po O", "tags": "01010100010011000111100111110000001010000111001100110011100000001111001121211112211112222111111121111222212212222111221122211112121121122122112111111111111111111111", "positions_angstrom": [[1.491, 1.993, 8.951], [2.608, 3.972, 10.614], [9.067, 2.102, 5.445], [4.241, 8.861, 12.122], [9.126, 8.83, 7.603], [3.185, 2.4, 12.65], [10.117, 4.784, 8.327], [3.852, 3.66, 6.614], [1.049, 8.034, 7.669], [5.929, 8.475, 9.388], [8.272, 7.332, 5.602], [5.706, 0.946, 8.172], [7.346, 2.393, 9.392], [0.256, 10.166, 9.164], [5.2, 6.271, 7.229], [8.322, 10.027, 5.407], [3.523, 3.583, 8.174], [0.546, 1.026, 9.978], [3.307, 3.993, 12.125], [9.455, 3.62, 12.244], [10.426, 8.747, 12.319], [2.605, 4.09, 5.702], [10.39, 8.672, 8.605], [3.682, 8.189, 10.714], [8.054, 8.004, 11.131], [8.79, 2.127, 11.974], [6.854, 8.921, 10.639], [9.255, 4.882, 11.254], [1.323, 4.971, 6.076], [8.034, 4.657, 5.799], [4.728, 7.453, 6.223], [4.507, 6.543, 8.676], [7.152, 0.854, 8.923], [3.943, 8.838, 6.519], [2.551, 4.888, 13.168], [4.949, 4.838, 6.524], [10.12, 4.658, 9.908], [9.481, 3.463, 7.623], [6.614, 1.457, 5.726], [8.233, 0.871, 7.704], [0.058, 4.29, 5.337], [7.406, 10.36, 10.144], [5.335, 9.531, 17.46], [4.358, 8.055, 9.258], [1.112, 4.947, 7.704], [1.286, 8.006, 6.057], [9.674, 1.599, 10.664], [3.78, 1.774, 10.188], [4.82, 10.1, 6.092], [6.773, 6.34, 7.49], [7.672, 5.083, 10.873], [10.22, 7.678, 9.842], [9.26, 3.594, 6.006], [5.319, 1.043, 6.582], [2.789, 2.874, 9.418], [0.388, 6.278, 18.562], [3.076, 1.185, 11.566], [9.29, 6.03, 7.687], [9.034, 8.709, 5.978], [0.013, 8.662, 5.329], [8.076, 6.075, 6.606], [2.578, 8.879, 5.668], [1.52, 6.485, 5.579], [8.101, 0.973, 6.081], [5.88, 9.01, 11.922], [1.562, 7.287, 19.282], [9.671, 7.77, 11.379], [7.216, 1.091, 16.015], [3.565, 8.89, 8.098], [4.25, 2.17, 6.186], [3.812, 10.424, 12.156], [10.24, 7.275, 15.274], [6.999, 5.833, 23.524], [2.537, 1.095, 20.089], [4.287, 6.07, 23.624], [1.171, 10.575, 17.986], [7.627, 4.575, 20.45], [9.706, 4.907, 16.93], [0.192, 7.76, 20.351], [4.403, 2.167, 23.663], [8.311, 0.718, 23.666], [5.21, 2.23, 17.674], [4.934, 4.62, 15.512], [9.165, 9.02, 19.635], [8.034, 1.895, 18.501], [7.068, 7.76, 22.838], [1.505, 4.026, 22.055], [5.365, 7.783, 24.057], [0.085, 3.95, 23.643], [0.622, 2.152, 18.021], [2.714, 6.356, 18.343], [3.901, 2.491, 19.249], [10.068, 8.913, 17.755], [9.427, 6.908, 17.018], [8.377, 1.758, 21.285], [10.078, 4.007, 19.481], [9.661, 9.541, 23.459], [2.371, 4.246, 20.199], [4.07, 5.695, 19.87], [9.734, 6.227, 11.99], [9.595, 2.083, 19.651], [8.127, 8.518, 24.23], [8.414, 6.643, 21.693], [9.277, 5.57, 23.218], [5.794, 2.417, 22.23], [3.951, 9.728, 19.637], [2.817, 2.577, 22.582], [4.997, 5.857, 21.809], [10.298, 10.681, 19.666], [2.433, 5.483, 23.061], [3.082, 0.459, 23.823], [8.586, 9.474, 21.749], [6.489, 4.339, 22.076], [2.086, 8.808, 18.834], [3.326, 9.736, 21.546], [3.232, 10.774, 17.837], [10.36, 7.23, 23.704], [4.276, 9.397, 23.293], [6.22, 7.701, 17.992], [6.505, 0.726, 17.984], [4.734, 4.118, 24.138], [5.595, 0.478, 23.784], [8.122, 3.757, 23.122], [7.14, 2.494, 11.906], [2.482, 6.917, 20.64], [9.22, 5.755, 20.076], [5.302, 0.745, 19.783], [9.488, 2.262, 23.0], [4.958, 3.859, 20.19], [0.309, 0.812, 23.611], [4.001, 8.098, 13.465], [3.764, 5.672, 16.637], [6.931, 0.577, 22.158], [0.978, 4.226, 17.955], [7.358, 9.187, 14.479], [2.98, 7.81, 23.519], [1.79, 0.681, 22.09], [8.263, 7.11, 18.932], [1.397, 7.288, 22.312], [5.902, 9.231, 21.89], [0.404, 2.287, 21.479], [0.113, 5.519, 21.642], [0.939, 9.257, 22.426], [5.31, 5.748, 18.2], [3.668, 9.292, 16.113], [1.542, 0.815, 11.253], [4.891, 4.348, 12.076], [1.166, 5.933, 14.468], [1.712, 4.618, 15.962], [4.864, 7.43, 16.344], [7.498, 6.875, 16.523], [4.64, 10.661, 14.965], [7.075, 4.054, 17.167], [3.071, 3.739, 17.788], [2.556, 6.954, 15.425], [7.375, 9.488, 18.846], [8.775, 1.142, 13.227], [6.17, 6.77, 14.112], [3.365, 2.414, 15.536], [4.849, 7.871, 19.556], [6.669, 0.475, 14.2], [10.054, 9.774, 14.528], [6.241, 3.685, 10.526], [1.486, 10.478, 16.04]]}, "run_times": ["melt and quench of 2 cells with the learned potential PET-MAD, 64 runs (164 atoms): 2,503 to 6,316 s each on 4 vCPUs (AMD EPYC, Intel Xeon).", "r²SCAN relaxation, 127 runs (164 atoms): 469 to 2,619 s each on 16 vCPUs (AMD EPYC, Intel Xeon).", "HSE06 single point, 4 runs (164 atoms): 750 to 1,124 s each on 16 vCPUs (AMD EPYC, Intel Xeon)."]}